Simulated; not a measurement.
{"material": "amorphous Si₄₇Al₂₉Li₁₇Ba₇ oxide", "nominal_atomic_percent": {"Al": 11.46, "Ba": 2.77, "Li": 6.72, "O": 60.47, "Si": 18.58}, "how_its_cells_were_made": "The learned potential PET-MAD-S 1.6 cooled 6 melts of about 100 atoms (starting temperature 4000 to 4500 K) at 110 to 120 K/ps, with its pressure corrected to DFT's, to 45% of their starting temperature, and then to 300 K in a few ps. VASP, in r²SCAN+rVV10 without spin, then relaxed each glass's atoms and volume at 0 K. Springs kept the hot anions from pairing. So fast a quench leaves more disorder than a real glass has, and the composition may really crystallise or unmix.", "cell": "Number 6 of 6. One cell's values scatter about the glass's.", "atoms_in_the_cell": {"Al": 11, "Ba": 3, "Li": 7, "O": 61, "Si": 19}, "structure": {"method": "A learned potential's quench, last relaxed in r²SCAN+rVV10 by our DFT code.", "cubic_cell_side_angstrom": 10.932, "positions_angstrom": {"Al": [[3.06, 8.1, 10.22], [6.44, 5.33, 2.41], [3.4, 5.83, 1.38], [5.75, 6.75, 4.82], [7.86, 0.77, 0.35], [6.08, 10.15, 6.63], [7.22, 2.08, 6.01], [1.99, 8.38, 2.37], [1.82, 10.61, 6.86], [5.57, 6.66, 10.28], [6.57, 10.54, 3.9]], "Ba": [[9.98, 5.13, 5.58], [9.44, 9.62, 6.16], [3.55, 5.72, 7.15]], "Li": [[1.01, 4.18, 1.19], [0.72, 6.42, 10.57], [9.77, 8.77, 0.48], [7.81, 9.07, 9.31], [5.7, 2.65, 9.08], [9.17, 5.85, 10.88], [4.1, 10.5, 2.24]], "O": [[9.05, 1.29, 10.22], [0.46, 2.24, 9.71], [4.34, 4.06, 9.2], [3.22, 9.2, 3.32], [0.14, 1.25, 1.38], [4.43, 1.16, 9.97], [5.18, 5.7, 1.06], [8.77, 6.96, 6.93], [1.79, 5.15, 5.29], [2.53, 0.27, 0.71], [4.41, 1.48, 1.7], [4.22, 7.5, 5.06], [10.66, 4.73, 10.44], [5.24, 5.3, 4.02], [2.93, 7.59, 1.08], [6.74, 2.04, 0.71], [8.01, 8.48, 1.54], [7.84, 9.32, 4.09], [1.35, 8.07, 9.72], [3.72, 9.6, 9.7], [2.45, 5.27, 0.01], [10.01, 3.68, 8.04], [5.23, 9.86, 5.0], [1.02, 7.19, 3.17], [8.64, 0.32, 1.86], [7.14, 0.33, 5.73], [5.92, 9.91, 2.26], [7.92, 5.15, 1.3], [1.72, 4.2, 8.76], [6.24, 6.44, 6.44], [9.2, 2.87, 2.16], [7.49, 2.33, 7.82], [1.05, 0.79, 5.75], [10.35, 5.1, 2.64], [0.63, 9.48, 7.57], [6.9, 6.73, 9.04], [0.85, 9.58, 1.79], [5.74, 8.11, 0.27], [2.65, 0.51, 8.11], [7.13, 10.22, 10.74], [4.04, 6.87, 9.47], [0.31, 10.58, 9.9], [10.41, 7.08, 0.95], [10.27, 1.03, 3.84], [5.2, 10.93, 7.84], [2.82, 9.51, 5.98], [9.41, 7.36, 3.48], [5.68, 3.51, 2.66], [2.74, 2.85, 0.08], [9.93, 1.02, 7.9], [6.43, 1.26, 3.38], [8.95, 2.59, 5.89], [9.66, 8.67, 9.36], [6.73, 7.08, 3.34], [1.87, 0.67, 3.21], [3.6, 3.32, 4.48], [7.89, 4.67, 3.69], [5.97, 3.12, 5.46], [2.55, 4.85, 2.62], [1.06, 3.01, 4.04], [7.01, 8.83, 7.35]], "Si": [[6.61, 9.21, 0.97], [0.19, 3.77, 9.27], [3.53, 1.49, 0.33], [0.88, 1.4, 4.3], [0.24, 9.11, 9.12], [3.78, 9.03, 4.83], [2.93, 4.09, 9.92], [8.01, 8.07, 3.1], [9.74, 1.36, 2.34], [10.59, 6.74, 2.48], [2.23, 4.19, 4.1], [3.96, 10.93, 8.86], [10.43, 0.98, 9.5], [8.84, 4.41, 2.43], [9.1, 2.4, 7.51], [1.3, 0.18, 1.75], [5.91, 2.0, 2.06], [5.14, 3.7, 4.25], [7.28, 7.16, 7.48]]}}, "density": {"method": "The volume that VASP's r²SCAN+rVV10 gave after the learned potential's quench.", "known_error": "It was 4% from the measured density (root mean square) in 45 oxide glasses and dense films.", "g_per_cm3": 2.88}, "thermal_conductivity": {"method": "Calculated by the harmonic theory of Allen and Feldman, in r²SCAN+rVV10 without spin, by our plane-wave PAW DFT code. That relaxed the cell's atoms again at its volume, to 0.003 eV/Å, and found its force constants by perturbation theory, at 500 eV and Γ. They were interpolated to 4×4×4 wavevectors, with the long-ranged forces of the Born charges. A mode's diffusivity sums its couplings to the others by the heat flux, and we gave that sum's delta function a Gaussian's standard deviation of 1.4 meV, which is four spacings of the lower half of the modes. The modes have Bose–Einstein statistics, and the structure is frozen at every temperature. Anharmonicity, the long free paths of sound waves, any electrons' heat and a film's interfaces are left out.", "known_error": "It usually reads low, and it failed its check on films. For about 55 bulk oxide glasses at room temperature, it gave a median 0.8 of the measured value, and 0.65 to 1.1 for eight in ten. About a quarter of those were measured as diffusivities, which we multiplied by our own heat capacities. For 19 oxide and nitride films the median was 0.8 too, but that range was 0.5 to 1.6, and it predicted the changes between one laboratory's films no better than assuming none. In–Zn and In–Ga–Zn oxides read 0.45 to 0.75, and no oxide of Hf or Zr could be checked. Other temperatures are nearly unchecked, and the cold values can be much lower still, as Si₃N₄'s was at 100 K.", "at_300_k_w_per_m_k": 0.911, "along_x_y_and_z_at_300_k_w_per_m_k": [0.968, 0.929, 0.835], "by_temperature_w_per_m_k": {"100 K": 0.429, "150 K": 0.615, "200 K": 0.747, "250 K": 0.841, "300 K": 0.911, "400 K": 1.0, "500 K": 1.06, "600 K": 1.1}}, "dielectric_response": {"method": "Perturbation theory in r²SCAN+rVV10 by our DFT code, on a shifted 2×2×2 mesh, with the ions' part from the harmonic modes at Γ. One soft mode can dominate that part in a cell.", "known_error": "These weren't themselves checked against measurements. In 356 oxide cells both constants were a median 2% above those of a method in VASP, whose static constant erred by about 25% against measured oxides. That one was 1.6 to 1.8 times too high for five of nine films with much La or Zr, and only 0.4 to 0.6 of the four highest measured constants, those of Nb₂O₅, SrTa₂O₆, LaLuO₃ and a bismuth borate.", "electronic_dielectric_constant": 2.5, "static_dielectric_constant": 7.32, "mean_born_charges_e": {"Al": 2.71, "Ba": 2.61, "Li": 1.1, "O": -1.7, "Si": 3.07}}, "run_times": ["r²SCAN+rVV10 relaxation, perturbation theory with a field and Allen–Feldman sums in our DFT code (101 atoms): 438 s on 16 vCPUs (AMD EPYC)."]}